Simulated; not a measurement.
{"fragment": "CH3CH(CH3)NC(CH3)NC(CH2)CH3", "formula": "C8H15N2", "face": "θ-CuAl₂(001)", "about": "Part of a network of reactions for the thermal atomic layer deposition of CuAl2 on itself. The slab was cut from the crystal at rev-vdW-DF2's lattice (a = 6.044, c = 4.870 Å), and is 7.1 Å thick, with its lowest 55% of atoms held and Al outermost. In rev-vdW-DF2 it had the lowest surface energy of 29 endings of 9 low-index faces that aren't polar, each in its smallest cell, at chemical potentials midway between those of the film's equilibria with its two neighbouring solids. In rev-vdW-DF2's tests of this slab with Cl, CO and an adatom, a finer k-mesh than the energies' moved an energy of adsorption by up to 0.07 eV (5.8%), a wider cell (where the site was the same) by 0.02 eV (1.8%), and more held layers by 0.10 eV (8.0%), where the percentages are of those energies' mean size. The film is taken to be this form of the crystal, though it may grow in another, or be amorphous.", "method": "Plane-wave PAW DFT. rev-vdW-DF2 made the structures and vibrations, from starts that learned potentials proposed, and r²SCAN+rVV10, optB88-vdW and RPBE are single points on those structures. optB88-vdW is close kin to rev-vdW-DF2, so their agreement shows little, and RPBE has no dispersion, so it binds large fragments too weakly. A star marks what is adsorbed. Each fragment is alone in its cell on a clean face, where a film that grows is crowded and rough. Energies are electronic, with no zero-point energy unless they say so. The slab is Al80Cu30, with its lowest 60 atoms held, in a cell of 1.83 nm² by 25 Å, with a dipole correction. Its k-mesh is 2×2 shifted for structures and 3×3 for energies, which are extrapolated from a Gaussian smearing of 0.2 eV. Each energy had a search for lower electronic states. rev-vdW-DF2's also tested for a magnet, and the other methods have spin only where it found one. Free molecules and solids were relaxed in rev-vdW-DF2 too, in cells and meshes of their own, and each method has one cutoff for them and the slab. Atoms count as bonded within 1.22 times the sum of their covalent radii plus 0.1 Å, and hollows of different stacking aren't told apart. Wavenumbers are with the slab held still, so by the reduced mass the stretch of a bond to one of its atoms is too low, by up to about half where that atom is much the lighter.", "search": "The learned potential PET-MAD relaxed 112 starts, which were made by docking it at random sites. It then tried 96 changes to the lowest. Another learned potential relaxed 144 more starts. DFT relaxed 4 of the proposed structures.", "known_errors": ["Against 9 binding energies of H, O and small molecules on Ru, Rh and Ir, derived from measurements, the mean absolute error was 0.33 eV (29% of the mean size) in rev-vdW-DF2, 0.49 (43%) in r²SCAN+rVV10, 0.33 (29%) in optB88-vdW and 0.29 (25%) in RPBE. In rev-vdW-DF2, all of them were too strong. RPBE's error is mostly that of NH₃ and two alkanes, which it binds too weakly or not at all. In rev-vdW-DF2, 7 differences between them of over 0.2 eV (0.61 on average) were 25% off, and 100% had the right sign. So rev-vdW-DF2 missed our pass mark (0.2 eV and 25%, with differences under 50% off and 85% right in sign). Trends between faces are barely tested. No measured case had a halogen, a precursor or a large ligand, or was on Mo or a compound.", "A random 75 early fragments were searched again, about three times as hard and from another seed. In rev-vdW-DF2 that found a state over 0.1 eV lower (3% of a mean formation energy) in 6 of them, by at most 0.8 eV. The larger ones among them had had about 50 to 65 starts on PET-MAD, where later ones have 112."], "formation_energy_eV": {"reaction": "8 CH4(g) + 2 NH3(g) → CH3CH(CH3)NC(CH3)NC(CH2)CH3* + 11.5 H2(g)", "rev-vdW-DF2": 5.5, "r²SCAN+rVV10": 6.42, "optB88-vdW": 5.22, "RPBE": 8.79, "range": "3.57 eV, 55% of their mean size (1.20 eV without RPBE)", "signs": "agree"}, "in_rev-vdW-DF2": {"bonded": "C to 1 Al; N to 1 Al; C to 2 Al; N to 2 Al", "bonds_to_the_slab_Å": {"C1–Al(s)": [2.1], "N9–Al(s)": [2.01], "C10–Al(s)": [2.14, 2.49], "N15–Al(s)": [1.93, 2.09]}, "own_bonds_Å": {"C1–C4": 1.46, "C4–C5": 1.51, "C4–N9": 1.31, "N9–C10": 1.47, "C10–C11": 1.52, "C10–N15": 1.51, "N15–C16": 1.51, "C16–C18": 1.53, "C16–C22": 1.53}, "bader_charge_e": -2.44, "bader_charges_e": {"C1": -0.54, "C4": 0.57, "C5": -0.0, "N9": -1.36, "C10": 0.03, "C11": 0.03, "N15": -1.48, "C16": 0.3, "C18": 0.02, "C22": 0.01}, "work_function_eV": {"clean": 4.06, "with_it": 3.54}, "largest_move_of_a_slab_atom_Å": 0.6, "poses_and_their_eV_above_it_on_the_structures_mesh": [["C to 1 Al; N to 1 Al; C to 2 Al; N to 2 Al", 0.0], ["C to 1 Al (×2); N to 1 Al (×2)", 0.03], ["C to 1 Al (×2); N to 1 Al (×2)", 0.06], ["C to 1 Al (×2); N to 1 Al (×2)", 0.33]], "structure_Å": "C1 0.00 0.00 2.42; H2 0.87 0.43 2.93; H3 -0.92 0.55 2.67; C4 -0.12 -1.45 2.60; C5 1.00 -2.18 3.28; H6 0.72 -2.43 4.32; H7 1.25 -3.12 2.77; H8 1.89 -1.55 3.32; N9 -1.16 -2.05 2.07; C10 -1.46 -3.49 1.95; C11 -1.26 -4.37 3.17; H12 -0.20 -4.56 3.37; H13 -1.74 -5.34 2.99; H14 -1.70 -3.94 4.09; N15 -2.87 -3.43 1.42; C16 -3.98 -3.19 2.41; H17 -4.85 -2.94 1.76; C18 -3.81 -2.00 3.34; H19 -4.73 -1.88 3.93; H20 -2.97 -2.13 4.04; H21 -3.65 -1.06 2.79; C22 -4.43 -4.45 3.17; H23 -5.45 -4.29 3.56; H24 -3.78 -4.68 4.02; H25 -4.47 -5.33 2.51; Al(s) 0.03 0.30 0.34; Al(s) -2.27 -1.69 0.43; Al(s) -0.29 -4.15 0.28; Al(s) -3.30 -4.57 -0.06"}, "run_times": ["a search for a fragment's poses with the learned potential PET-MAD (135 atoms): 1,033 s on 16 vCPUs (AMD EPYC).", "relaxations with a learned potential, and not DFT (135 atoms): 30 s on one shared H100.", "rev-vdW-DF2 relaxation of a slab, 5 runs (110 to 135 atoms): 31 to 517 s each on 16 vCPUs (AMD EPYC, Intel Xeon).", "rev-vdW-DF2 single point on a slab, with a search for lower electronic states, 4 runs (110 to 135 atoms): 31 to 477 s each on 16 vCPUs (AMD EPYC, Intel Xeon).", "r²SCAN+rVV10 single point on a slab, with a search for lower electronic states, 2 runs (110 to 135 atoms): 165 to 673 s each on 16 vCPUs (AMD EPYC, Intel Xeon).", "optB88-vdW single point on a slab, with a search for lower electronic states, 2 runs (110 to 135 atoms): 66 to 103 s each on 16 vCPUs (AMD EPYC).", "RPBE single point on a slab, with a search for lower electronic states, 2 runs (110 to 135 atoms): 41 to 183 s each on 16 vCPUs (AMD EPYC, Intel Xeon).", "rev-vdW-DF2 force constants of an adsorbate by finite differences in the DFT code, 5 runs (135 atoms): 654 to 1,589 s each on 16 vCPUs (AMD EPYC, Intel Xeon)."]}